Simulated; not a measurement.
{"formula": "Sr6Ca2Mn3Fe5O24", "space_group": "P2", "property": "orbital make-up of the electronic states", "method": {"name": "r²SCAN+U (U = 1.7 eV on Mn and 2.5 eV on Fe), with Löwdin's projections of the states", "program": "our DFT code", "known_error": "In our tests on eleven compounds of Cr to Ni, VASP's U, which acts on other orbitals than our DFT code's, gave the d states 1 to 9 points more of the valence edge, in one made the lowest empty state another band's, and moved the d states' centre up by up to 0.4 eV and the anion's p down by up to 0.6 in the five where those were compared, while another choice of orbitals often changes a share by 10 to 60% of itself."}, "notes": ["Our DFT code projects the states on free atoms' orbitals, made orthogonal by Löwdin's method, and our own script averages over energy, so counts and shares are approximate.", "A shell's centre is the mean energy of the middle 80% of its filled states, over all its element's atoms, and its marks are the means around their 10% and 90% points. Its count includes its share of the bonds, so a formally empty shell has one too.", "What a shell has below the lowest energy that is counted, as in the 2s bands of N, O and F, is left out, so its count can be short.", "Energies are from the Fermi level, and states are counted down to −12 eV. A shell may have gaps between its marks, so its centre is a mean and needn't be a level. Weight in a distant band can pull a mark far out, and the centre too.", "The U lowers the filled states of the shell that it acts on and raises the empty ones, so these figures depend on its size.", "Densities of states are of both spins, and are converged to about 5%, except beside narrow peaks and in dips. Those at the Fermi level are averaged over about 0.1 eV, so beside a steep edge they take in its tail.", "The rest of the states lies in shells that aren't named, such as most elements' outer s, or in no orbital, as between the atoms. Most metals' empty p shells aren't projected on, so their neighbours' counts and shares take in part of that weight.", "The empty d shells of Sr and Ca are projected on for the shares, and not for the counts.", "The d shells of Sr and Ca are wide enough to take in part of the neighbours' states, so their weight at the Fermi level can be too high.", "The remaining notes are on the crystal's structure and ground state.", "r²SCAN+U can choose the wrong magnetic order, or give one to a crystal that really has none."], "caution": "The crystal's structure or ground state is in some doubt; see the notes after the results.", "structure": {"cell": {"a": 7.611, "b": 7.659, "c": 7.637, "beta": 90.01}, "sites": [["Sr", "2e", 0.2498, 0, 0.2486], ["Sr", "2e", 0.25, 0.0002, 0.7518], ["Sr", "2e", 0.25, 0.5002, 0.7514], ["Ca", "2e", 0.2494, 0.5004, 0.2457], ["Mn", "1a", 0, 0.2519, 0], ["Mn", "1a", 0, 0.7484, 0], ["Mn", "1c", 0.5, 0.7486, 0], ["Fe", "1b", 0, 0.2517, 0.5], ["Fe", "1b", 0, 0.7481, 0.5], ["Fe", "1c", 0.5, 0.2518, 0], ["Fe", "1d", 0.5, 0.2519, 0.5], ["Fe", "1d", 0.5, 0.7481, 0.5], ["O", "1a", 0, 0.5007, 0], ["O", "1a", 0, 0.9997, 0], ["O", "1b", 0, 0.0013, 0.5], ["O", "1b", 0, 0.499, 0.5], ["O", "1c", 0.5, 0.5015, 0], ["O", "1c", 0.5, 0.9988, 0], ["O", "1d", 0.5, 0.0017, 0.5], ["O", "1d", 0.5, 0.4986, 0.5], ["O", "2e", 0.0255, 0.2573, 0.2486], ["O", "2e", -0.0229, 0.7499, 0.2462], ["O", "2e", 0.2487, 0.2508, -0.0201], ["O", "2e", 0.2495, 0.7432, 0.027], ["O", "2e", 0.2504, 0.7432, 0.4744], ["O", "2e", 0.2526, 0.2501, 0.5218], ["O", "2e", 0.4751, 0.2571, 0.2527], ["O", "2e", 0.522, 0.75, 0.2487]], "relaxed_in": "r²SCAN+U (U = 1.7 eV on Mn and 2.5 eV on Fe)", "starting_structure": "a calculated one from the Materials Project"}, "values": {"filled_shells": {"Mn 3d": {"electrons_per_atom": 4.8, "centre_eV": -4.14, "lower_mark_eV": -5.5, "upper_mark_eV": -1.1}, "Fe 3d": {"electrons_per_atom": 5.6, "centre_eV": -5.93, "lower_mark_eV": -7.3, "upper_mark_eV": -2.2}, "O 2p": {"electrons_per_atom": 5.1, "centre_eV": -2.54, "lower_mark_eV": -5.4, "upper_mark_eV": -0.7}}, "states_at_the_fermi_level_per_eV_per_atom": 0.11, "mean_states_per_eV_per_atom_in_ranges_from_the_fermi_level": {"−1.5 to 0 eV": 0.8, "−0.3 to 0 eV": 0.23, "0 to 0.3 eV": 0.096, "0 to 1.5 eV": 0.091}, "shares_at_the_fermi_level_percent": {"O 2p": 76, "Fe 3d": 15, "Mn 3d": 5, "the rest": 4}, "states_at_the_fermi_level_per_eV_per_atom_of_its_element": {"Sr 4d": 0.004, "Ca 3d": 0.004, "Mn 3d": 0.065, "Fe 3d": 0.13, "O 2p": 0.14}}, "ground_state": {"method": "r²SCAN+U", "program": "our DFT code", "energy_above_hull_meV_per_atom": 30, "magnetic_order": "ferrimagnetic", "kind_of_order_is_decided_in_this_method": false}, "notes_on_the_results": {"notes": ["Within 1.5 eV of the Fermi level the density of states, per eV and atom and averaged over about 0.1 eV, is highest (1.26) at −1.30 eV. It stays above half of that from −2.43 to −0.48 eV, which reaches beyond those 1.5 eV. Within 1.5 eV of the Fermi level it is lowest (0.041) at +1.00 eV.", "The remaining notes are on the crystal's structure and ground state.", "The magnetic order is undecided, since the lowest states are too close to rank with confidence.", "The electrons with a U may settle in several states, and this is the lowest that a search found in this cell.", "The crystal comes out as a metal with its U, which suits insulators: a U favours moments, and an order of charges or orbitals that would open a gap can be missed."]}, "run_times": {"this_property": ["Our DFT code, r²SCAN+U single point with density of states, 2 runs (40 atoms, 5×5×5 k-mesh, 9×9×9 k-mesh for the density of states, spin-polarised): 15 to 16 min each on 16 vCPUs (AMD EPYC).", "Of these, the runs added for the analysis of the shells (methods run: r²SCAN+U) used 4.2 vCPU-hours.", "Of these, the runs added for the analysis of the Fermi level (methods run: r²SCAN+U) used 4.1 vCPU-hours.", "A calculation may also rest on runs that weren't added for it."]}}